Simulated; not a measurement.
{"formula": "NbAu3", "space_group": "P4/mmm", "property": "electric field gradients and quadrupole couplings", "method": {"name": "r²SCAN", "program": "dft", "known_error": "These runs use's own PAW data, which differ from the ground state's."}, "notes": ["The gradients are for atoms at rest. Vzz is the tensor's principal value of largest size. A coupling is the size of eQVzz/h, for the isotope's tabulated quadrupole moment Q (Stone, IAEA, INDC(NDS)-0833, 2021). A site's number counts its element's sites in the structure's order.", "Spin–orbit coupling is left out, which can move the gradients at and beside Au. In our tests it moved some heavy elements' by next to nothing, and Bi's in Bi₂Se₃ by over half."], "caution": "Some of these results are doubtful; see the notes after them.", "values": {"sites": {"Nb": {"Vzz_1e21_V_per_m2": 2.35, "asymmetry": 0.0, "isotope": "93Nb", "quadrupole_coupling_size_MHz": 18.2, "highest_NQR_line_MHz": 3.04}, "Au1": {"Vzz_1e21_V_per_m2": 9.61, "asymmetry": 0.0, "Vzz_axis": "along c", "isotope": "197Au", "quadrupole_coupling_size_MHz": 127, "highest_NQR_line_MHz": 63.5}, "Au2": {"Vzz_1e21_V_per_m2": -5.54, "asymmetry": 0.0, "Vzz_axis": "along c", "isotope": "197Au", "quadrupole_coupling_size_MHz": 73.2, "highest_NQR_line_MHz": 36.6}}}, "structure": {"cell": {"a": 2.913, "c": 8.245}, "sites": [["Nb", "1a", 0, 0, 0], ["Au", "1b", 0, 0, 0.5], ["Au", "2h", 0.5, 0.5, 0.2438]], "relaxed_in": "r²SCAN", "starting_structure": "a calculated one from the Alexandria database"}, "ground_state": {"method": "r²SCAN", "program": "dft", "energy_above_hull_meV_per_atom": 3, "magnetic_order": "none"}, "notes_on_the_results": {"notes": ["By Löwdin's projections in the DFT code, Au1's d orbitals hold 9.77 electrons, and dxy + dx²−y² − (dxz + dyz)/2 − dz² is +0.01, with z along the axis of Vzz; Au2's d orbitals hold 9.63 electrons, and dxy + dx²−y² − (dxz + dyz)/2 − dz² is +0.03, with z along the axis of Vzz. These counts move charge from anions to cations, so they compare only between sites with like neighbours, and to about 0.03 electron. A positive imbalance makes Vzz more positive, but uneven p orbitals, which aren't counted, often outweigh it.", "The gradient at Au1 and Au2 is less sure than the known error says. Those of linear gold(I) were 11 to 38% too small, and those of square-planar gold(III) up to 1.9 mm/s off, most of all where the measured one is near zero.", "At Nb, a coarser mesh of k-points may change the gradient by up to a quarter, or by 0.04 × 10²¹ V/m² where it is small."]}, "run_times": {"this_property": ["r²SCAN single point with electric field gradients (4 atoms, 14,112 k-points): 1.8 min on 4 vCPUs (Intel Xeon).", "r²SCAN single point with electric field gradients on a coarser k-mesh as a check (4 atoms, 5,488 k-points): 48 s on 4 vCPUs (Intel Xeon).", "r²SCAN single point (4 atoms, 3,072 k-points): 22 s on 4 vCPUs (AMD EPYC).", "Together these used 12 vCPU-minutes."]}}